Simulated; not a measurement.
{"formula": "LaTi2Al20", "space_group": "Fd-3m", "property": "relaxed structure and ground state", "method": {"name": "MS2", "program": "VASP 6.6.1", "in_general": "The crystal is relaxed with density functional theory in VASP, a plane-wave PAW code, using MS2, a meta-GGA functional, with spin. DFT starts from a learned potential's guess (PET-MAD or PET-OMat) where that lies near the starting structure, and from the starting structure too where the guess goes far. A few collinear magnetic orders are tried wherever a moment survives, and the relaxation keeps the starting symmetry unless such an order lowers it. All this is at 0 K, for perfectly ordered crystals, without zero-point energy, spin–orbit coupling, a Hubbard U or long-range dispersion forces. VASP gives the energies, forces and stresses, and our own optimiser moves the atoms and the cell, with the stress corrected for the finite cutoff. In our tests, runs on one structure settled in states up to 0.17 eV per atom apart, and volumes were up to 8% too small."}, "structure": {"origin_choice": 2, "cell": {"a": 14.646}, "sites": [["La", "8a", 0.125, 0.125, 0.125], ["Ti", "16d", 0.5, 0.5, 0.5], ["Al", "16c", 0, 0, 0], ["Al", "48f", 0.4874, 0.125, 0.125], ["Al", "96g", 0.0593, 0.0593, 0.3254]], "relaxed_in": "MS2", "starting_structure": "a measured one from the Crystallography Open Database", "before_relaxation": {"space_group": "Fd-3m", "origin_choice": 2, "cell": {"a": 14.771}, "sites": [["La", "8a", 0.125, 0.125, 0.125], ["Ti", "16d", 0.5, 0.5, 0.5], ["Al", "16c", 0, 0, 0], ["Al", "48f", 0.4871, 0.125, 0.125], ["Al", "96g", 0.0591, 0.0591, 0.3256]]}}, "values": {"volume_Å3_per_atom": 17.07, "density_g_per_cm3": 3.27, "formation_energy_eV_per_atom": -0.263, "band_gap_eV": 0.0, "magnetic_order": "none"}, "measured": ["Measured at 298 K: a = 14.771 Å (Kangas et al., Journal of Solid State Chemistry, 2012; COD 1562862). The relaxed volume is 2.5% smaller. In the measured cell, the relaxed fractional coordinates put every atom within 0.01 Å of its measured place."], "notes_on_the_results": {"notes": ["Relaxed LaTi₂Al₂₀: space group Fd-3m, 46 atoms in the primitive cell, 17.07 Å³ per atom, 3.27 g/cm³", "Neighbours: La has 16 Al (4 at 3.17 and 12 at 3.24 Å). Ti has 12 Al (6 at 2.60 and 6 at 2.84 Å) [icosahedron]. Al1 has 12 Al at 3.13 Å and 2 La at 3.17 Å. Al2 has 2 Ti at 2.60 Å and 10 Al (2 at 2.73, 4 at 2.85 and 4 at 2.88 Å). Al3 has 10 Al at 2.72 to 3.13 Å, 1 Ti at 2.84 Å and 1 La at 3.24 Å.", "Formation energy: −0.263 eV per atom, from double hcp La (space group P6_3/mmc), hcp Ti (space group P6_3/mmc) and fcc Al (space group Fm-3m).", "Magnetism: no moments survive from a start with parallel spins.", "Band gap (MS2): none, so it is a metal. The density of states at the Fermi level, averaged over about 0.1 eV, is 0.32 per eV per atom."]}, "run_times": {"this_calculation": ["The learned potential PET-MAD, first guess at the structure, which DFT may not use (46 atoms): 7 s on 4 vCPUs (AMD EPYC).", "VASP, MS2 single point (46 atoms, 2×2×2 k-mesh, spin-polarised, light settings): 30 min on 4 vCPUs (AMD EPYC).", "VASP, MS2 single point (46 atoms, 4×4×4 k-mesh): 21 min on 16 vCPUs (AMD EPYC).", "The learned potential PET-OMat, finite-difference Hessian to precondition DFT's relaxation, 2 runs (46 atoms): 8 to 13 s each on 4 vCPUs.", "VASP, MS2 relaxation, 2 runs (46 atoms): 26 min (4×4×4 k-mesh, 3 steps) and 44 min (3×3×3 k-mesh, 4 steps) on 16 vCPUs (AMD EPYC).", "VASP, MS2 single point with band energies (46 atoms, 4×4×4 k-mesh, bands at 22 k-points): 25 min on 16 vCPUs (AMD EPYC).", "Together these used 33 vCPU-hours."]}}